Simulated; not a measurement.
{"material": "amorphous SiO₂/largely crystalline HfO₂ with an oxide layer of 75% Pa and 25% Nb", "family": "dipole layers between amorphous silica and largely crystalline hafnia", "design": {"dopant": "Nb", "codopant": "Pa", "share": 75}, "added_cations_1e14_per_cm2": {"Nb": 1.81, "Pa": 5.44}, "method": "Learned potentials made this structure. NEP89 quenched the two films, and PET-MAD relaxed them, and then, with every mass set to 25 u, melted the middle of the stack at 5000 K, held it at 3200 K for 4.5 ps, cooled it to 1400 K in 9 ps and then to 100 K, and relaxed it. r²SCAN at 500 eV (PAW, Γ point, dipole correction) then relaxed it for up to 12 steps, towards 0.12 eV/Å. Atoms tagged 0 stayed where the potentials put them, and those tagged 2 moved as one body. The undoped stacks' and crystalline oxides' values were calculated beforehand in the DFT code, with the same PAW files. A threshold shift is the vacuum step of a blank, which is the same stack with a layer of HfO₂, less this stack's.", "check_against_measurements": "This method missed its check: for six elements, differences between mean shifts were 0.32 V off, where 0.25 was allowed and predicting no change gives 0.44. That supports a large change's direction, and not its size. The other quantities are unchecked. No measured shift was compared for Nb. No measured shift was compared for Pa.", "limits": "There is no silicon channel, gate metal or fixed charge, and the layer was put at the interface by hand. The potentials have no explicit long-range electrostatics. PET-MAD's energies favour large dipoles more than r²SCAN's do, so it probably exaggerates differences between layers. The slab's free faces can set its gap. The melt's height is fixed by an assumed volume for each oxide, which the added thickness mostly repeats.", "note": "This is one small glass. Its step scatters from glass to glass by 0.6 to 1.2 V, depending on the layer, so only the mean of many is a prediction. A state's shares are as the DFT code divides it among the atoms, and another division would give other shares.", "zero_of_the_shifts": "The blank only adds HfO₂ to HfO₂, which should shift nothing, yet its vacuum step lies 0.26 ± 0.05 V from that of the stack with no layer, for an unknown cause. So the zero of these shifts is unsure by about that much, and those from the blank were mostly more negative than the measured ones. This layer's mean shift is negative from the blank and positive from the stack with no layer, so the calculation doesn't show which way it moves a threshold.", "threshold_shift_of_all_cells_V": {"mean": -0.155, "standard_error": 0.06, "cells": 128, "mean_from_the_stack_with_no_layer": 0.11}, "r2SCAN": {"vacuum_step_hafnia_less_silica_eV": -1.786, "slab_gap_eV": 2.947, "highest_filled_state_shares": {"Si": 0.0, "O": 0.88, "Hf": 0.03, "Nb": 0.0, "Pa": 0.08}, "lowest_empty_state_shares": {"Si": 0.0, "O": 0.14, "Hf": 0.0, "Nb": 0.08, "Pa": 0.77}, "threshold_shift_V": -0.236, "largest_force_left_eV_per_angstrom": 0.111, "dopants": {"Nb": {"effective_coordination_number": 4.23, "oxygen_bond_angstrom": 1.891, "share_of_its_oxygens_on_Si": 0.44, "share_of_its_oxygens_on_Hf": 0.44}, "Pa": {"effective_coordination_number": 5.73, "oxygen_bond_angstrom": 2.186, "share_of_its_oxygens_on_Si": 0.26, "share_of_its_oxygens_on_Hf": 0.71}}, "Si_O_Si_bridges": 41, "oxygens_on_one_Si": 14, "O_O_bonds": 0}, "structure_from_the_learned_potentials": {"cell_angstrom": [10.5, 10.5, 30.0], "elements": "Si O Si O Si O Si Si O O O Si O Si O O O Si O O O O Si O Si O O O O Si O O O O O O Si Si Si Si Si O O O O O Si O O O O O O O O O Si O O O Si Si O O O Si O Si O O Si Si O O Hf Hf O O Hf O Hf O O O O Hf Hf O Hf O Hf O O Hf O O O O O Hf O Hf O O O O Hf O O O O Hf O O Hf O O Hf Hf O O Hf O Hf Hf O Hf O O O Hf O O O Hf O O O O O O Hf Hf O O O O O O O O O O O O O O Nb Pa Nb Pa O O Pa O O Pa O O Pa O Pa", "tags": "0101000011111101111111011001100100101110100001111000001000010100110100101212211221211221122211122111212111112212111122111222121212212212221212221111111111111111111111111111", "positions_angstrom": [[3.743, 9.258, 7.438], [5.638, 2.831, 11.152], [0.996, 9.025, 6.596], [3.114, 2.283, 10.827], [5.669, 6.847, 7.604], [3.729, 0.395, 7.651], [1.188, 6.043, 6.277], [9.689, 3.949, 6.046], [4.468, 5.278, 10.86], [9.025, 9.91, 13.21], [1.518, 8.822, 13.699], [8.699, 1.415, 9.498], [1.763, 8.764, 10.985], [9.989, 3.598, 10.994], [6.398, 7.084, 9.029], [1.66, 0.531, 12.326], [2.752, 6.702, 12.412], [5.848, 4.428, 11.13], [0.307, 4.638, 10.06], [8.629, 0.444, 10.812], [8.177, 2.108, 15.752], [8.21, 1.879, 13.102], [3.985, 4.706, 6.398], [6.53, 10.382, 12.406], [8.663, 2.828, 14.35], [5.349, 4.508, 5.473], [6.988, 3.467, 7.306], [8.83, 2.897, 10.106], [6.18, 5.182, 12.555], [10.188, 5.199, 8.711], [9.614, 4.097, 7.673], [1.556, 4.965, 14.798], [8.946, 6.193, 8.996], [3.477, 3.138, 6.637], [0.353, 10.31, 16.092], [4.702, 2.614, 8.718], [0.719, 3.801, 15.563], [9.684, 5.988, 17.119], [4.595, 1.976, 10.247], [4.295, 1.884, 7.334], [5.165, 9.826, 11.727], [2.595, 9.152, 6.289], [4.532, 5.652, 7.649], [8.241, 4.316, 5.34], [0.747, 9.041, 8.207], [0.538, 2.424, 11.277], [2.186, 9.52, 12.4], [7.947, 6.937, 11.284], [5.297, 8.21, 11.423], [8.18, 1.117, 6.302], [0.695, 7.567, 5.93], [9.844, 1.242, 8.311], [0.072, 10.287, 6.108], [0.232, 5.026, 5.459], [1.723, 0.433, 9.696], [2.716, 5.594, 5.873], [6.854, 4.629, 6.155], [5.634, 1.477, 6.522], [7.288, 1.22, 8.713], [3.468, 0.993, 16.172], [9.772, 1.103, 6.66], [8.088, 0.414, 12.369], [5.046, 8.304, 7.101], [3.22, 8.6, 8.831], [6.985, 4.816, 10.071], [7.586, 6.321, 9.843], [6.85, 6.189, 6.665], [1.823, 9.308, 9.442], [0.929, 5.877, 7.888], [10.278, 2.436, 5.862], [1.75, 1.434, 10.994], [7.044, 1.832, 7.217], [10.271, 2.973, 14.534], [3.106, 2.966, 22.647], [5.426, 0.33, 19.465], [1.857, 6.458, 24.233], [5.96, 4.712, 24.657], [1.878, 8.053, 20.77], [2.364, 10.184, 20.622], [0.71, 4.709, 24.66], [1.858, 2.96, 24.233], [6.865, 9.308, 19.642], [8.355, 2.959, 22.648], [9.462, 1.504, 20.999], [2.093, 6.777, 18.584], [9.769, 8.208, 23.129], [7.107, 2.96, 24.234], [9.832, 7.041, 13.838], [3.468, 2.922, 20.329], [0.713, 8.209, 24.654], [4.52, 8.212, 23.129], [5.634, 9.962, 22.844], [4.239, 4.772, 21.041], [2.718, 6.134, 20.468], [3.829, 4.2, 18.483], [0.712, 1.21, 24.656], [8.354, 6.463, 22.647], [1.758, 1.666, 20.731], [10.217, 4.549, 16.631], [8.36, 5.973, 12.978], [3.153, 4.714, 24.606], [5.62, 5.079, 19.262], [0.383, 6.457, 22.844], [7.007, 0.973, 20.653], [7.103, 6.616, 19.112], [8.161, 6.294, 16.697], [8.656, 10.117, 20.272], [9.379, 4.403, 12.22], [0.385, 2.96, 22.843], [3.104, 9.96, 22.646], [1.776, 4.293, 20.296], [9.77, 4.708, 23.13], [4.244, 1.102, 21.066], [9.6, 4.534, 21.024], [1.655, 0.868, 17.174], [7.994, 9.193, 15.906], [8.404, 1.214, 24.605], [1.856, 9.959, 24.231], [3.826, 8.135, 18.076], [5.257, 9.484, 17.68], [7.939, 4.294, 14.389], [9.77, 1.211, 23.13], [5.962, 1.21, 24.659], [7.106, 6.461, 24.232], [7.511, 2.916, 20.774], [3.154, 8.21, 24.604], [8.52, 6.198, 20.481], [3.154, 1.212, 24.599], [3.463, 1.564, 18.675], [8.401, 4.712, 24.602], [4.52, 4.712, 23.13], [8.497, 3.228, 19.024], [8.405, 8.211, 24.606], [8.354, 9.962, 22.648], [0.245, 2.863, 20.072], [5.634, 2.961, 22.845], [3.105, 6.461, 22.647], [5.963, 8.213, 24.656], [6.957, 4.895, 20.859], [0.381, 9.959, 22.844], [5.372, 6.909, 17.028], [4.522, 1.21, 23.128], [7.108, 9.961, 24.235], [5.633, 6.462, 22.842], [3.805, 9.71, 12.643], [6.329, 4.181, 17.41], [4.062, 9.358, 19.917], [4.409, 6.777, 19.548], [2.906, 7.846, 16.221], [8.56, 0.664, 18.364], [0.08, 7.262, 16.56], [1.79, 2.835, 16.267], [2.194, 9.616, 18.264], [6.083, 1.452, 17.729], [7.125, 6.874, 14.328], [0.324, 10.004, 19.991], [4.506, 6.627, 14.16], [4.588, 6.627, 12.224], [9.825, 8.893, 14.899], [7.829, 2.102, 17.605], [6.274, 5.461, 15.548], [5.632, 2.992, 19.874], [0.528, 2.024, 18.346], [4.188, 2.761, 16.9], [4.666, 4.043, 15.291], [4.874, 0.369, 10.483], [7.121, 8.295, 17.612], [9.313, 8.075, 20.953], [9.798, 6.104, 18.772], [0.523, 8.164, 18.871], [9.074, 8.803, 18.456], [2.326, 6.889, 14.588]]}, "structure_after_r2SCAN": {"cell_angstrom": [10.5, 10.5, 30.0], "elements": "Si O Si O Si O Si Si O O O Si O Si O O O Si O O O O Si O Si O O O O Si O O O O O O Si Si Si Si Si O O O O O Si O O O O O O O O O Si O O O Si Si O O O Si O Si O O Si Si O O Hf Hf O O Hf O Hf O O O O Hf Hf O Hf O Hf O O Hf O O O O O Hf O Hf O O O O Hf O O O O Hf O O Hf O O Hf Hf O O Hf O Hf Hf O Hf O O O Hf O O O Hf O O O O O O Hf Hf O O O O O O O O O O O O O O Nb Pa Nb Pa O O Pa O O Pa O O Pa O Pa", "tags": "0101000011111101111111011001100100101110100001111000001000010100110100101212211221211221122211122111212111112212111122111222121212212212221212221111111111111111111111111111", "positions_angstrom": [[3.743, 9.258, 7.438], [5.758, 2.682, 11.084], [0.996, 9.025, 6.596], [3.226, 2.154, 10.91], [5.669, 6.847, 7.604], [3.729, 0.395, 7.651], [1.188, 6.043, 6.277], [9.689, 3.949, 6.046], [4.512, 5.104, 10.782], [8.972, 9.697, 13.118], [1.52, 8.653, 13.648], [8.703, 1.358, 9.493], [1.68, 8.703, 10.952], [10.058, 3.524, 10.973], [6.398, 7.084, 9.029], [1.634, 0.439, 12.335], [2.762, 6.622, 12.202], [5.913, 4.28, 11.056], [0.307, 4.618, 10.049], [8.638, 0.303, 10.735], [8.114, 1.83, 15.619], [8.213, 1.704, 12.985], [3.985, 4.706, 6.398], [6.509, 10.244, 12.333], [8.66, 2.589, 14.267], [5.349, 4.508, 5.473], [6.988, 3.467, 7.306], [8.865, 2.811, 10.153], [6.217, 5.002, 12.497], [10.188, 5.199, 8.711], [9.614, 4.097, 7.673], [1.541, 4.634, 14.654], [8.946, 6.193, 8.996], [3.477, 3.138, 6.637], [0.272, 10.002, 15.965], [4.702, 2.614, 8.718], [0.723, 3.488, 15.474], [9.575, 5.658, 16.969], [4.658, 1.864, 10.214], [4.295, 1.884, 7.334], [5.155, 9.696, 11.632], [2.595, 9.152, 6.289], [4.532, 5.652, 7.649], [8.241, 4.316, 5.34], [0.747, 9.041, 8.207], [0.652, 2.404, 11.243], [2.155, 9.421, 12.367], [7.941, 6.831, 11.297], [5.299, 8.068, 11.387], [8.18, 1.117, 6.302], [0.695, 7.567, 5.93], [9.844, 1.242, 8.311], [0.072, 10.287, 6.108], [0.232, 5.026, 5.459], [1.779, 0.4, 9.703], [2.716, 5.594, 5.873], [6.854, 4.629, 6.155], [5.634, 1.477, 6.522], [7.288, 1.22, 8.713], [3.33, 0.647, 15.952], [9.772, 1.103, 6.66], [8.072, 0.239, 12.275], [5.046, 8.304, 7.101], [3.22, 8.6, 8.831], [7.013, 4.757, 9.996], [7.578, 6.282, 9.826], [6.85, 6.189, 6.665], [1.818, 9.282, 9.435], [0.929, 5.877, 7.888], [10.278, 2.436, 5.862], [1.822, 1.364, 11.022], [7.044, 1.832, 7.217], [10.272, 2.646, 14.458], [2.973, 2.528, 22.454], [5.272, -0.076, 19.244], [1.724, 6.02, 24.04], [5.828, 4.275, 24.464], [1.736, 7.633, 20.601], [2.245, 9.76, 20.46], [0.578, 4.271, 24.467], [1.725, 2.523, 24.04], [6.712, 8.897, 19.425], [8.223, 2.522, 22.454], [9.306, 1.087, 20.801], [1.958, 6.384, 18.415], [9.636, 7.77, 22.936], [6.975, 2.523, 24.041], [9.974, 6.808, 13.738], [3.327, 2.498, 20.118], [0.58, 7.771, 24.46], [4.387, 7.775, 22.936], [5.502, 9.524, 22.651], [4.117, 4.33, 20.835], [2.591, 5.706, 20.268], [3.729, 3.767, 18.265], [0.58, 0.773, 24.463], [8.222, 6.026, 22.454], [1.624, 1.242, 20.521], [10.192, 4.252, 16.493], [8.41, 5.805, 12.935], [3.021, 4.276, 24.412], [5.507, 4.655, 19.043], [0.25, 6.019, 22.651], [6.832, 0.526, 20.497], [6.97, 6.221, 18.964], [8.036, 5.903, 16.573], [8.505, 9.713, 20.077], [9.473, 4.278, 12.237], [0.252, 2.523, 22.65], [2.971, 9.522, 22.452], [1.655, 3.86, 20.078], [9.637, 4.271, 22.937], [4.095, 0.669, 20.864], [9.493, 4.122, 20.846], [1.607, 0.51, 17.064], [7.888, 8.871, 15.8], [8.272, 0.776, 24.412], [1.723, 9.521, 24.037], [3.67, 7.665, 17.864], [5.116, 9.023, 17.478], [7.957, 4.064, 14.309], [9.637, 0.773, 22.936], [5.829, 0.773, 24.466], [6.973, 6.024, 24.039], [7.359, 2.463, 20.601], [3.022, 7.773, 24.411], [8.385, 5.766, 20.305], [3.021, 0.775, 24.405], [3.33, 1.141, 18.459], [8.269, 4.274, 24.409], [4.387, 4.274, 22.937], [8.376, 2.845, 18.873], [8.272, 7.774, 24.412], [8.221, 9.524, 22.455], [0.102, 2.453, 19.885], [5.501, 2.523, 22.652], [2.972, 6.023, 22.454], [5.83, 7.776, 24.463], [6.828, 4.443, 20.654], [0.248, 9.522, 22.65], [5.267, 6.437, 16.892], [4.389, 0.773, 22.935], [6.975, 9.523, 24.041], [5.501, 6.025, 22.649], [3.781, 9.615, 12.52], [6.251, 3.703, 17.214], [3.926, 8.94, 19.71], [4.28, 6.34, 19.37], [2.781, 7.402, 16.0], [8.331, 0.331, 18.212], [-0.064, 6.966, 16.429], [1.802, 2.562, 16.213], [2.035, 9.183, 18.074], [5.907, 1.018, 17.459], [7.117, 6.622, 14.278], [0.188, 9.604, 19.836], [4.372, 6.263, 14.03], [4.592, 6.454, 12.126], [9.685, 8.674, 14.825], [7.629, 1.792, 17.438], [6.146, 5.105, 15.29], [5.512, 2.53, 19.638], [0.383, 1.652, 18.151], [4.153, 2.352, 16.688], [4.733, 3.598, 15.032], [4.919, 0.24, 10.374], [6.975, 7.884, 17.476], [9.188, 7.648, 20.758], [9.692, 5.751, 18.621], [0.373, 7.796, 18.74], [8.915, 8.433, 18.294], [2.13, 6.596, 14.316]]}, "run_times": ["melt and quench of 2 cells with the learned potential PET-MAD, 64 runs (172 atoms): 2,257 to 5,533 s each on 4 vCPUs (AMD EPYC, Intel Xeon).", "r²SCAN relaxation, 128 runs (172 atoms): 308 to 2,374 s each on 16 vCPUs (AMD EPYC, Intel Xeon).", "HSE06 single point, 4 runs (172 atoms): 555 to 691 s each on 16 vCPUs (AMD EPYC)."]}